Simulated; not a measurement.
{"formula": "LiFeMo2O8", "space_group": "P-1", "property": "relaxed structure and formation energy", "method": {"name": "r²SCAN+U (U = 2.5 eV on Fe and 2.7 eV on Mo)", "program": "dft", "known_error": "On oxides and halides with a U in our tests, it missed measured formation enthalpies by 0.03 eV per atom and volumes by 1% on average. Its competing phases and elements may have used one too. Put on one zero, their energies agreed within 0.13 meV per atom in nine of ten, but about one magnetic run in fifty ended in another state."}, "notes": ["The hull is built from a list of measured and predicted phases of these elements, in the same method. Most of those were relaxed by a learned potential and then loosely by DFT, which in a few left the potential's cell as it was.", "The energies of the metals with a U, and of O₂, F₂ and Cl₂, each have a shift that is fitted to measured formation enthalpies.", "A label such as Mo1 counts that element's sites, in the structure's order.", "The formation energy is relative to bcc Li, Fe's fitted energy, Mo's fitted energy and O₂'s fitted energy.", "Our list of phases has no other structure of this formula, so none was compared.", "Its gap is called direct or indirect in the zone of the magnetic cell, which is twice as large as the crystal's primitive cell and folds its bands.", "In our tests on oxides, the gap in r²SCAN with a U missed measured ones by 0.5 eV on average, and was about as often too wide as too narrow.", "r²SCAN+U can choose the wrong magnetic order, or give one to a crystal that really has none."], "values": {"formation_energy_eV_per_atom": -1.97, "energy_above_hull_meV_per_atom": 0, "band_gap_eV": 2.81, "gap_is_direct": false, "least_direct_gap_eV": 2.85, "density_g_per_cm3": 3.97, "volume_Å3_per_atom": 13.34, "magnetic_order": "antiferromagnetic", "kind_of_order_is_decided_in_this_method": true, "net_moment_μB_per_formula_unit": 0.0, "dimensions_of_bonding": 3, "is_polar": false, "nearest_neighbours_Å": {"Mo–O": 1.71, "Fe–O": 1.96, "Li–O": 1.98}, "neighbours": {"Li": "5 O at 1.98 to 2.26 Å", "Fe": "6 O at 1.96 to 2.05 Å [FeO₆ octahedron, angles 78 to 101°]", "Mo1": "4 O (1 at 1.74, 1 at 1.77 and 2 at 1.78 Å) [MoO₄ tetrahedron, angles 105 to 113°]", "Mo2": "6 O (4 at 1.71 to 1.87 and 2 at 2.55 to 2.62 Å)", "O1, O4 and O5": "1 Mo at 1.71 to 1.74 Å and 1 Li at 1.98 to 2.11 Å", "O2 and O3": "1 Mo at 1.77 to 1.78 Å and 1 Fe at 1.96 to 2.00 Å (Mo–O–Fe 143 to 159°)", "O6": "1 Mo at 1.78 Å, 1 Fe at 2.03 Å and 1 Li at 2.22 Å", "O7": "1 Mo at 1.87 Å and 2 Fe at 1.98 and 2.05 Å", "O8": "2 Mo at 1.86 and 2.55 Å, 1 Fe at 1.96 Å and 1 Li at 2.26 Å"}, "shortest_distances_of_other_pairs_Å": {"Fe–Fe": 3.13, "Li–Fe": 3.23, "Fe–Mo": 3.33, "Li–Mo": 3.43, "Mo–Mo": 3.58, "Li–Li": 3.82}, "lowest_mixture_of_other_formulas": [{"formula": "Li3FeMo3O12", "space_group": "Pc", "share_of_atoms": 0.528, "formation_energy_eV_per_atom": -2.073, "structure_is_from": "the Materials Project"}, {"formula": "Fe2Mo3O12", "space_group": "Pbcn", "share_of_atoms": 0.472, "formation_energy_eV_per_atom": -1.854, "structure_is_from": "the Materials Project"}], "energy_above_that_mixture_meV_per_atom": 0}, "measured": ["Measured at 173 K: a = 6.759 Å, b = 7.177 Å, c = 7.240 Å, α = 90.81°, β = 110.32° and γ = 105.39° (Lee et al., Acta Crystallographica C, 2007; COD 2016392). The relaxed volume is 1.6% larger. In the measured cell, the relaxed fractional coordinates put every atom within 0.10 Å of its measured place.", "Measured: volume 13.14 Å³/atom (173 K, diffraction)."], "structure": {"cell": {"a": 6.767, "b": 7.135, "c": 7.37, "alpha": 91.01, "beta": 110.18, "gamma": 105.06}, "sites": [["Li", "2i", 0.2259, 0.0505, 0.2522], ["Fe", "2i", 0.4021, 0.6015, 0.8172], ["Mo", "2i", 0.1774, 0.5349, 0.2828], ["Mo", "2i", 0.3329, 0.0772, 0.7852], ["O", "2i", 0.0938, 0.9854, 0.8278], ["O", "2i", 0.1113, 0.5492, 0.8479], ["O", "2i", 0.235, 0.542, 0.5361], ["O", "2i", 0.2562, 0.0778, 0.5383], ["O", "2i", 0.2814, 0.7729, 0.2401], ["O", "2i", 0.3121, 0.3689, 0.2288], ["O", "2i", 0.4247, 0.3397, 0.8886], ["O", "2i", 0.4827, 0.8885, 0.8448]], "relaxed_in": "r²SCAN+U (U = 2.5 eV on Fe and 2.7 eV on Mo)", "before_relaxation": {"source": "a measured one from the Crystallography Open Database", "space_group": "P-1", "cell": {"a": 6.759, "b": 7.177, "c": 7.24, "alpha": 90.81, "beta": 110.32, "gamma": 105.39}, "sites": [["Li", "2i", 0.2289, 0.0535, 0.2407], ["Fe", "2i", 0.3999, 0.6002, 0.8184], ["Mo", "2i", 0.1789, 0.5379, 0.2772], ["Mo", "2i", 0.3331, 0.0761, 0.7913], ["O", "2i", 0.0947, 0.9847, 0.8361], ["O", "2i", 0.1113, 0.5466, 0.8552], ["O", "2i", 0.232, 0.5471, 0.5336], ["O", "2i", 0.2536, 0.0702, 0.5397], ["O", "2i", 0.287, 0.775, 0.2351], ["O", "2i", 0.3142, 0.3703, 0.2303], ["O", "2i", 0.4178, 0.3408, 0.8846], ["O", "2i", 0.4814, 0.8844, 0.8508]]}}, "notes_on_the_results": {"notes": ["DFT reaches this structure both by itself and after a learned potential has taken the relaxation's first steps. No distortion of lower symmetry was looked for, except any that an order of spins or orbitals brings, so the crystal may be unstable against one.", "Through its 5 O, Li shares edges with 1 Fe and 1 Mo, and corners with 5 Mo. Through its 6 O, Fe shares edges with 1 Li, 1 Fe and 1 Mo, and corners with 5 Mo. Through its 4 O, Mo1 shares corners with 2 Li, 3 Fe and 1 Mo (Mo–O–Mo 126°). Through its 6 O, Mo2 shares edges with 1 Li, 1 Fe and 1 Mo, and corners with 3 Li, 2 Fe and 1 Mo (Mo–O–Mo 126°).", "Occupations of the d shells' natural orbitals, out of 1 for each spin, with U = 2.5 eV on Fe and 2.7 eV on Mo: Fe, majority 0.99 × 4, 0.98 and minority 0.25, 0.23, 0.09 × 3; Mo1, 0.41, 0.40, 0.39 × 2, 0.37 in both spins; Mo2, 0.41 × 2, 0.39, 0.38, 0.37 in both spins."]}, "run_times": {"relaxation_and_ground_state": ["The learned potential PET-OMat, first guess at the structure, which DFT may not use (24 atoms): 10 s on 4 vCPUs (Intel Xeon).", "r²SCAN+U single point, 27 runs (spin-polarised): from 8 s (24 atoms, 36 k-points, light settings) to 68 s (48 atoms, 70 k-points) on 16 vCPUs (AMD EPYC), summing to 8.6 min.", "r²SCAN+U single point (24 atoms, 36 k-points, light settings): 15 s on 4 vCPUs (Intel Xeon).", "r²SCAN+U relaxation, 3 runs (spin-polarised): from 23 s (24 atoms, 36 k-points, 9 steps) to 45 s (48 atoms, 18 k-points, 7 steps) on 16 vCPUs (AMD EPYC), summing to 92 s.", "r²SCAN+U single point with band energies, 3 runs (48 atoms, 70 k-points, spin-polarised): from 1.8 min (bands at 30 k-points) to 2.2 min (bands at 74 k-points) on 16 vCPUs (AMD EPYC), summing to 6.0 min.", "Together these used 4.3 vCPU-hours."]}}